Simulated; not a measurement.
{"formula": "Rb3AgHg2Cl8", "space_group": "P-3m1", "property": "refractive index and optical absorption", "method": {"name": "r²SCAN+rVV10 by independent particles, moved to HSE06's gap, without excitons, local fields, phonons or spin–orbit coupling", "program": "dft", "known_error": "In our tests on 54 crystals with direct gaps over 1.2 eV, it missed the refractive index measured below the gap by 3% on average, while Abbe numbers were about a quarter too high, and absorption near the edge was often only half the measured."}, "notes": ["If p, d or f levels of Hg form a band edge, spin–orbit coupling mixes them, which can brighten a weak or forbidden transition, though not one that parity forbids, and can shrink the spread between polarisations.", "The onsets share the error of HSE06's gap. In our tests on 80 compounds of Cu or Ag, HSE06 missed the measured gap by 0.35 eV on average, and was usually too narrow.", "The remaining notes are on the crystal's structure and ground state.", "r²SCAN+rVV10 puts Cu's and Ag's filled d levels too high, so such a compound's gap is typically 1 to 2 eV too narrow, and can close."], "caution": "Some of these results are doubtful; see the notes after them.", "values": {"refractive_index_at_long_wavelengths": 1.83, "electronic_permittivity": 3.33, "refractive_index_at_589_nm": 1.9, "refractive_index_at_589_nm_by_polarisation": {"across c": 1.89, "along c": 1.94}, "birefringence_at_long_wavelengths": 0.068, "birefringence_at_589_nm": 0.054, "abbe_number": null, "onset_of_direct_absorption_at_1_per_μm_eV": 2.97, "onset_above_band_gap_eV": 0.33, "onset_of_direct_absorption_at_10_per_μm_eV": 3.59, "direct_absorption_at_589_nm_per_μm": 0, "efficiency_of_an_ideal_solar_cell_0.5_μm_thick_by_direct_absorption_percent": 5.2}, "structure": {"cell": {"a": 7.226, "c": 9.462}, "sites": [["Rb", "1a", 0, 0, 0], ["Rb", "2d", "1/3", "2/3", 0.406], ["Ag", "1b", 0, 0, 0.5], ["Hg", "2d", "1/3", "2/3", 0.8248], ["Cl", "2d", "1/3", "2/3", 0.077], ["Cl", "6i", 0.1614, 0.8386, 0.6823]], "relaxed_in": "r²SCAN+rVV10", "starting_structure": "a calculated one from the Alexandria database"}, "ground_state": {"method": "r²SCAN+rVV10", "program": "dft", "energy_above_hull_meV_per_atom": 60, "magnetic_order": "none"}, "notes_on_the_results": {"notes": ["Every transition is moved up by 0.89 eV, which makes the least direct gap 2.64 eV, as in HSE06. That is also its band gap.", "The transition across r²SCAN+rVV10's least direct gap, at Γ, is forbidden or nearly so: its Kane energy 2|p|²/m is under 0.01 eV. The first transition at that point whose mean Kane energy is 1 eV or more lies 1.05 eV higher.", "Direct absorption that is under 1 per μm, but can still matter in a thick piece, begins at the least direct gap of 2.64 eV.", "Some polarisation reaches 1 per μm at 2.92 eV, and at 3.25 eV all of them do, a spread of 0.33 eV. By axis, it is first reached at 2.92 eV across c and 3.25 eV along c.", "Up to 10 eV, the mean ε₂, smoothed by 0.1 eV, has peaks of 3.0 at 3.9 eV, 1.7 at 6.7 eV and 1.9 at 7.2 eV.", "The mean index rises by 0.0781 from 656 to 486 nm, for an Abbe number of 11.6, which doesn't count, since the crystal absorbs at or near those wavelengths.", "Sunlight (AM1.5G) offers 4.6 mA/cm² above the band gap of 2.64 eV, of which a film 500 nm thick on a mirror, with no reflection at its front, absorbs 2.4. With only the radiative loss of a perfect absorber with that gap, a film's efficiency would be 5.2%.", "Spin–orbit coupling, which is left out, narrows the least direct gap by 0.06 eV, and may move the onsets by as much."]}, "run_times": {"this_property": ["HSE06 single point with band energies (14 atoms, 36 k-points, bands at 3 k-points): 75 s on 16 vCPUs (Intel Xeon).", "r²SCAN+rVV10 single point with independent-particle optics (14 atoms, 48 k-points, 146 bands, k·p interpolation between the k-points): 1.8 min on 4 vCPUs (Intel Xeon).", "r²SCAN+rVV10 single point with independent-particle optics (14 atoms, 48 k-points, 1 k-point for the optics, 27 empty bands): 29 s on 4 vCPUs (Intel Xeon).", "Together these used 29 vCPU-minutes."]}}